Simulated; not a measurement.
{"formula": "Hf5Ga2C3", "space_group": "R-3m", "property": "Raman spectrum", "method": {"name": "harmonic modes at Γ, from force constants by perturbation theory in r²SCAN", "program": "The DFT code, with our own scripts for the modes and their symmetries", "known_error": "In our tests on 8 metals, half of 23 measured Raman lines were met within 2.1%, but three were 13 to 15% off."}, "notes": ["Only a few kinds of bond are examined in naming a mode's motion, so it may also stretch others.", "The lines' areas aren't calculated.", "The k-points can move a metal's low modes far: in our tests a denser mesh raised one by half in one metal, and made a large imaginary one real in another.", "The values leave out spin–orbit coupling."], "caution": "Some of these results are doubtful; see the notes after them.", "values": {"lines_allowed_by_symmetry": 8, "strongest_line_cm-1": null, "strongest_line_percent_of_area": null, "strongest_line_efficiency_1e-9_per_cm_per_sr": null, "total_efficiency_1e-9_per_cm_per_sr": null, "lines": [{"frequency_cm-1": 82, "symmetry": "Eg", "kinetic_energy_and_motion": "Hf 55%, Ga 43%"}, {"frequency_cm-1": 109, "symmetry": "Eg", "kinetic_energy_and_motion": "Hf 52%, Ga 47%"}, {"frequency_cm-1": 125, "symmetry": "A1g", "kinetic_energy_and_motion": "Hf 75%, Ga 24%"}, {"frequency_cm-1": 133, "symmetry": "Eg", "kinetic_energy_and_motion": "Hf 90%"}, {"frequency_cm-1": 171, "symmetry": "A1g", "kinetic_energy_and_motion": "Hf 82%, Ga 18%"}, {"frequency_cm-1": 227, "symmetry": "A1g", "kinetic_energy_and_motion": "Ga 58%, Hf 42%"}, {"frequency_cm-1": 585, "symmetry": "Eg", "kinetic_energy_and_motion": "C 98%; stretches Hf–C"}, {"frequency_cm-1": 623, "symmetry": "A1g", "kinetic_energy_and_motion": "C 99%; stretches Hf–C"}], "optical_modes_by_where_symmetry_allows_them": {"Raman": "4A1g + 4Eg", "infrared": "5A2u + 5Eu"}}, "structure": {"cell": {"a": 3.287, "c": 49.672}, "sites": [["Hf", "3a", 0, 0, 0], ["Hf", "6c", 0, 0, 0.1918], ["Hf", "6c", 0, 0, 0.2819], ["Ga", "6c", 0, 0, 0.0967], ["C", "3b", 0, 0, 0.5], ["C", "6c", 0, 0, 0.3613]], "relaxed_in": "r²SCAN", "starting_structure": "a calculated one, made by putting other elements into a structure from the Materials Project or the Crystallography Open Database and relaxing it with the learned potential PET-OMat"}, "ground_state": {"method": "r²SCAN", "program": "dft", "energy_above_hull_meV_per_atom": 9, "magnetic_order": "none"}, "notes_on_the_results": {"notes": ["In r²SCAN the crystal has no gap, so any laser would be in resonance.", "A separate calculation of its harmonic spectrum, by frozen waves, found no imaginary mode at its own wavevectors."]}, "run_times": {"this_property": ["r²SCAN DFPT Γ-point phonons with their ground state (10 atoms, 625 k-points): 1.7 h on 16 vCPUs (Intel Xeon)."]}}